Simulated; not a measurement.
{"formula": "CrO2", "space_group": "P4_2/mnm", "property": "the elastic constants, and the bulk, shear and Young's moduli, in a hybrid", "method": {"name": "small strains in a hybrid, starting from the crystal as relaxed in r²SCANh", "program": "dft", "run_in": "r²SCANh", "in_general": "The crystal is strained slightly along each independent direction, in the hybrid that relaxed it and its own magnetic order. Each cell's atoms are relaxed on a coarse k-mesh, and r²SCAN's change of stress on a fine one corrects for that, except in a magnetic or correlated insulator, or where a strain nearly closes r²SCAN's gap. The moduli are Hill's means at 0 K. The DFT code relaxes the crystal and each strained cell's atoms, and gives the stresses. Our own scripts combine them and fit the constants.", "caveats": ["Those differ slightly, which adds to the error of any difference between the runs, and can by itself fail a check."]}, "caution": "Some of these results are doubtful; see the notes after them.", "values": {"bulk_modulus_in_GPa": 263, "shear_modulus_in_GPa": 130, "Young's_modulus_in_GPa": 334}, "structure": {"cell": {"a": 4.382, "c": 2.916}, "sites": [["Cr", "2a", 0, 0, 0], ["O", "4f", 0.3013, 0.3013, 0]], "relaxed_in": "r²SCANh", "starting_structure": "a measured one from the Crystallography Open Database"}, "notes_on_the_results": {"notes": ["The DFT code strained the relaxed crystal in r²SCANh. Its largest moment is 1.87 μB. Its stresses are corrected for a coarse k-mesh by runs of r²SCAN. r²SCAN has next to no gap there, so that correction is rough. With unscreened exchange a metal's shear constants may be further off.", "Elastic constants in GPa (atoms relaxed under strains of about 2%, x along a and y in the plane of a and b): C₁₁ = 338, C₁₂ = 240, C₁₃ = 179, C₃₃ = 508, C₄₄ = 144, C₆₆ = 260.", "A polycrystal, by Hill's mean: bulk modulus 263 GPa, shear modulus 130 GPa, Young's modulus 334 GPa, Poisson's ratio 0.29.", "With 490 k-points on the coarse mesh in place of 250, the bulk and shear moduli are 263 and 130 GPa, and single strains' stiffnesses move by up to 1%.", "Held at the hybrid's lattice and not its own, and with its atoms relaxed, r²SCAN gives a bulk modulus of 266 GPa and a shear modulus of 124 GPa."], "on_the_method": {"caveats": ["The DFT code strained the relaxed crystal in r²SCANh. Its largest moment is 1.87 μB. Its stresses are corrected for a coarse k-mesh by runs of r²SCAN.", "r²SCAN has next to no gap there, so that correction is rough. With unscreened exchange a metal's shear constants may be further off.", "With 490 k-points on the coarse mesh in place of 250, the bulk and shear moduli are 263 and 130 GPa, and single strains' stiffnesses move by up to 1%."]}}, "run_times": {"this_calculation": ["r²SCAN relaxation in a fixed cell for the elastic constants, 5 runs (6 atoms, 5,888 k-points, spin-polarised): from 36 s (3 steps) to 5.5 min (4 steps) on 16 vCPUs, summing to 15 min.", "r²SCANh relaxation in a fixed cell for the elastic constants, 5 runs (6 atoms, 250 k-points, spin-polarised): from 31 s (1 step) to 3.0 min (3 steps) on 16 vCPUs (AMD EPYC), summing to 8.9 min.", "r²SCAN single point for the elastic constants, 9 runs (6 atoms, spin-polarised): from 5 s (250 k-points) to 10 s (490 k-points) on 4 vCPUs (AMD EPYC), summing to 69 s.", "r²SCAN single point for the elastic constants, 5 runs (6 atoms, 5,888 k-points, spin-polarised): 25 s to 1.7 min each on 16 vCPUs, summing to 4.0 min.", "r²SCANh single point for the elastic constants, 4 runs (6 atoms, 490 k-points, spin-polarised): 56 s to 2.8 min each on 16 vCPUs, summing to 7.3 min.", "Together these used 9.6 vCPU-hours."]}}